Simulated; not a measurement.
{"formula": "C8H12Ag2FeN4O2S2", "space_group": "P2_1/c", "property": "effective masses", "method": {"name": "r²SCAN+rVV10 without spin–orbit coupling or phonons, as the bare bands' conductivity masses, averaged over each edge's carriers at 300 K", "program": "The DFT code and BoltzTraP2 26.3.1"}, "notes": ["A carrier's mass is the harmonic mean over directions.", "The distance to the next band is the least at one k-point, among the states within 0.1 eV of the edge.", "A density-of-states mass gives the effective density of states at 300 K, and can lie under the conductivity mass where a band isn't parabolic.", "Coordinates of k are in the reciprocal axes of the conventional cell.", "The remaining notes are on the crystal's structure and ground state.", "r²SCAN+rVV10 puts Cu's and Ag's filled d levels too high, so such a compound's gap is typically 0.6 to 1.1 eV too narrow, and can close."], "caution": "Some of these results are doubtful; see the notes after them.", "structure": {"cell": {"a": 8.083, "b": 13.814, "c": 7.215, "beta": 117.41}, "sites": [["Ag", "4e", 0.4624, 0.228, 0.8435], ["Fe", "2a", 0, 0, 0], ["C", "4e", 0.0739, 0.6681, 0.0693], ["C", "4e", 0.2717, 0.1639, 0.2265], ["C", "4e", 0.3198, 0.5222, 0.1221], ["C", "4e", 0.3348, 0.6259, 0.5719], ["O", "4e", 0.0124, 0.5495, 0.7673], ["N", "4e", 0.1657, 0.102, 0.1438], ["N", "4e", 0.2078, 0.5762, 0.5364], ["H", "4e", 0.0266, 0.2194, 0.5386], ["H", "4e", 0.0092, 0.6148, 0.1265], ["H", "4e", 0.1835, 0.7073, 0.1987], ["H", "4e", 0.2346, 0.0168, 0.6786], ["H", "4e", 0.3758, 0.0259, 0.5452], ["H", "4e", 0.4331, 0.5608, 0.249], ["S", "4e", 0.1767, 0.6085, 0.9296]], "relaxed_in": "r²SCAN+rVV10", "starting_structure": "a measured one from the Crystallography Open Database"}, "values": {"electron_mass_mₑ": 0.68, "electron_masses_by_direction_mₑ": {"at 12° from c": 0.45, "at 12° from the normal to the bc plane": 0.84, "along b": 0.98}, "electron_mass_within_layers_mₑ": 0.89, "electron_density_of_states_mass_mₑ": 0.69, "effective_density_of_conduction_states_at_300_K_per_cm3": 1.4e+19, "conduction_bottom_at": "zone-boundary point k = (0.5, 0, 0)", "distance_to_the_next_conduction_band_eV": 0.21, "hole_mass_mₑ": 15, "hole_masses_by_direction_mₑ": {"along b": 11, "at 5° from the normal to the bc plane": 14, "at 5° from c": 24}, "hole_mass_within_layers_mₑ": 12, "hole_density_of_states_mass_mₑ": 12, "effective_density_of_valence_states_at_300_K_per_cm3": 9.9e+20, "valence_top_at": "near k = (0.27, 0, −0.56)", "distance_to_the_next_valence_band_eV": 0.0}, "ground_state": {"method": "r²SCAN+rVV10", "program": "dft", "energy_above_hull_meV_per_atom": 355, "magnetic_order": "none"}, "notes_on_the_results": {"notes": ["The gap of these bands, 1.79 eV, is well under HSE06's with spin–orbit coupling, 3.14, but HSE06 can overstate the gaps of such compounds, so either may be the nearer.", "The interpolation failed our checks on a uniform k-mesh of 90 points, so these masses are from one of 224, with any finer points near the band edges.", "The remaining notes are on the crystal's structure and ground state.", "Its volume ends 13% smaller than in the measured structure from which it began. The calculation leaves out thermal and zero-point expansion.", "An atom of Fe has a shortest bond of 1.89 Å, against 2.10 in the starting structure. So it may have ended in a lower spin state than the real crystal's, and then the structure, moments and gap aren't the real one's."], "on_the_method": {"known_error": "We have no test on bands as narrow as its holes', whose masses depend strongly on the functional, and whose real carriers often hop as small polarons."}}, "run_times": {"this_property": ["r²SCAN+rVV10 single point with band energies, 14 runs (62 atoms, 18 k-points): from 12 s (bands at 1 k-point) to 2.4 min (bands at 668 k-points) on 16 vCPUs, summing to 15 min.", "BoltzTraP2, band interpolation and Boltzmann transport (62 atoms, 8 bands, 536 irreducible k-points): 15 s on 4 vCPUs (AMD EPYC).", "BoltzTraP2, band interpolation and Boltzmann transport (62 atoms, 8 bands, 1,313 irreducible k-points): 82 s on 32 vCPUs (AMD EPYC).", "Together these used 4.8 vCPU-hours."]}}